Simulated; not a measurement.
{"title": "H₂(g) + Cl* → H* + HCl(g), at a surface Ga atom on otherwise H-covered GaN(0001)", "sort": "exchange with a surface group", "process": "epitaxy on GaN from the vapour, or its doping, pretreatment or contamination", "equation": "H₂(g) + Cl* → H* + HCl(g)", "surface": "H-covered GaN(0001): the face that ends in Ga. Three top atoms in four bear H, except at the reacting site. The site is two neighbouring top atoms (Ga and Ga), of which the first bears Cl and the second H. The step takes place at the first of those two atoms. In the equation, * marks a group on the surface.", "molecules": ["hydrogen"], "series": [{"series": "exchange with a surface group, as the reaction changes (crystal: GaN; face: (0001); cover of the other sites: H; other atom's group: H; at a surface Ga atom, with one top atom in four uncovered)", "what_changes": "the reaction", "here": "H₂(g) + Cl* → H* + HCl(g)"}, {"series": "exchange with a surface group, as the crystal changes (reaction: H₂(g) + Cl* → H* + HCl(g); face: (0001); cover of the other sites: H; other atom's group: H)", "what_changes": "the crystal", "here": "GaN, at a surface Ga atom, with one top atom in four uncovered"}], "method": {"slab": "The slab has 8 atomic layers, and was built at the bulk's r²SCAN+rVV10 lattice constants. Its lowest two layers are held, as is the underside's ending of H on three dangling bonds in four and BF₃ on the fourth. The top's reconstruction and cover were chosen, and weren't tested against others. For this record DFT relaxed all but the 45 held atoms of the slab's 126 (Ga₄₈B₃N₄₈H₁₇ClF₉), in a periodic cell of 11.01 by 11.01 Å at 120° (1.05 nm²) that is 25 Å high.", "dft": "Plane-wave PAW DFT in our DFT code, with a cutoff of 570 eV (around which the plane waves fade out), a 2×2 mesh of k-points shifted from Γ by 0.5 and 0.5 of a step, Gaussian smearing of 0.02 eV and a dipole correction. Each gas is one molecule in a box, at the same cutoff. Structures were converged on r²SCAN+rVV10's own forces, to 0.03 eV/Å unless a doubt says otherwise, by our optimiser, in which a learned potential only chooses the next point. Each energy is then a single point with a search for lower electronic states, magnetic ones included. The values in HSE06-D3(BJ), rev-vdW-DF2, RPBE and ωB97M-V are such single points on r²SCAN+rVV10's structures, and not those methods' own minima or saddles. RPBE has no dispersion term, so can put a state that dispersion binds, as it does a large adsorbed molecule, far too high.", "search": "Paths were searched with the potential PET-MAD (PET-MAD-S 1.6, learned from r²SCAN without spin), with D3(BJ) added. From 1 choice of reacting atoms it relaxed 240 poses with the bonds half made, tried to climb from 2 of them to saddles, and drove the bonds from 78 other starts, and found 1 path. One of the lowest paths was then tried in DFT. A path, or another reaction altogether, may exist.", "zero_point_terms": "They are harmonic, from the vibrations of 7 atoms at and around the reacting bonds, with all the others held. Each is for r²SCAN+rVV10's own states, and needn't suit a method whose value is between others.", "warnings": "The optimiser's points go through the program's interface for dynamics, which can warn of a trajectory's energy whenever the search jumps to an unrelated structure. A real change of electronic state at a given structure shows against its single point, and is then listed as a doubt."}, "known_errors": ["This sort of step hasn't been checked against measurements. Where 17 of our saddles' energies from the gas were set against experiments, mostly for small molecules on silicon and metals, r²SCAN+rVV10 was off by 0.38 eV on average (70% of their mean size), and too low in 16. On the same structures the error was 0.30 eV (55%) in rev-vdW-DF2, 0.28 eV (51%) in RPBE.", "In 94 random steps of this kind, a second search with two to four times the tries found a path more than 0.1 eV lower, or one with no barrier, in 6, where barriers averaged 1.0 eV. Six slower ones hadn't ended, and neither search can find a mechanism that wasn't among its routes.", "On our structures, mostly of non-metals, VASP's single points repeated 133 of r²SCAN+rVV10's barriers to 0.008 eV on average (1% of their mean size), and 159 reaction energies to 0.012 eV (1%). A finer k-mesh moved such values by under 0.01 eV on average (under 1%), and by 0.17 eV at most.", "Energies are electronic ones, extrapolated to no smearing, with no zero-point, thermal or entropy terms and no spin–orbit coupling. They hold for this slab and coverage, and the slab's size wasn't varied for this case."], "reacting_bonds": {"where_the_product's_search_began": "the molecule's H atom bonds to the surface group's Cl atom, and the rest of the molecule stays on the surface", "bonds_to_form": ["H128–Cl126"], "bonds_to_break": ["H127–H128"], "pairs_that_the_search_drew_together": ["H127–Ga6"], "bonds_free_to_break_or_stay": ["Ga6–Cl126"]}, "outcome": "No path for this step was found, so the barrier is unknown. One search ended thus: “It reacted in another way first.” The product is the lowest that a separate search with the potential found, relaxed by DFT.", "values": [{"quantity": "barrier", "definition": "No path was found.", "eV": null}, {"quantity": "adsorption energy", "definition": "The energy of the adsorbed complex less that of the reactants apart. It's negative where the gas binds, before it reacts. Only places near the reacting sites were searched.", "eV": {"r²SCAN+rVV10": -0.29, "HSE06-D3(BJ)": -0.3, "rev-vdW-DF2": -0.21, "RPBE": 0.02, "ωB97M-V": -0.31}, "agreement": "The slab's 4 methods with dispersion agree on the sign, and span 0.10 eV, or 34% of r²SCAN+rVV10's value.", "zero_point_term_to_add_eV": {"r²SCAN+rVV10": 0.11}}, {"quantity": "reaction energy", "definition": "The energy of the products apart less that of the reactants apart. It's negative where the step releases energy.", "eV": {"r²SCAN+rVV10": 1.17, "HSE06-D3(BJ)": 1.16, "rev-vdW-DF2": 1.09, "RPBE": 0.85, "ωB97M-V": 1.14}, "agreement": "The slab's 4 methods with dispersion agree on the sign, and span 0.08 eV, or 7% of r²SCAN+rVV10's value. RPBE, without dispersion, has the same sign as r²SCAN+rVV10.", "zero_point_term_to_add_eV": {"r²SCAN+rVV10": 0.07}}], "states": {"about": "All of these are r²SCAN+rVV10's, unless a key names another method. An atom's number is its place in the cell, and a bonded neighbour is any atom within about 1.3 times the sum of the covalent radii, which at a saddle can be a mere contact. Energies count from the surface before the step, with any arriving gas far away. Stiff vibrations are the harmonic ones above 1300 cm⁻¹, of the atoms around the reacting bonds alone. A slab's gap and edges are those of the whole thin slab at its k-points, surface states and underside included, so they aren't the material's own. Those points omit Γ, so they can overstate even the slab's gap, and serve only to compare states. Where a molecule has no bound empty level, its LUMO is a state of its box. The dipole is the whole cell's, and is positive where its positive end is on top.", "in_order": [{"state": "the surface before the step", "is": "a minimum", "lengths_Å": {"Ga6–Cl126": 2.17}, "bonded_neighbours_Å": {"Ga6": "N17 1.94, N20 1.96, N16 1.96, Cl126 2.17", "Cl126": "Ga6 2.17"}, "bader_charges_e": {"Ga6": 1.67, "Cl126": -0.63}, "gap_eV": {"r²SCAN+rVV10": 3.22, "HSE06-D3(BJ)": 4.12}, "band_edges_from_the_vacuum_eV": {"r²SCAN+rVV10": {"highest_filled": -7.43, "lowest_empty": -4.21}, "HSE06-D3(BJ)": {"highest_filled": -7.97, "lowest_empty": -3.85}}, "dipole_e_Å": 0.46}, {"state": "the arriving gas", "is": "a molecule of H₂", "lengths_Å": {"H127–H128": 0.74}, "stiff_vibrations_per_cm": [4431], "bonded_neighbours_Å": {"H127": "H128 0.74", "H128": "H127 0.74"}, "bader_charges_e": {"H127": 0.0, "H128": 0.0}, "homo_lumo_gap_eV": {"r²SCAN+rVV10": 10.91, "HSE06-D3(BJ)": 11.49}}, {"state": "the adsorbed complex", "is": "a minimum off the path, the lowest that was found with the gas whole, which may lie at another site", "energy_eV": -0.29, "lengths_Å": {"H127–H128": 0.76, "H128–Ga1": 2.21, "H127–Ga1": 2.25}, "stiff_vibrations_per_cm": [4122], "bonded_neighbours_Å": {"Ga1": "N13 1.89, N23 1.89, N16 1.89", "H127": "H128 0.76", "H128": "H127 0.76"}, "bader_charges_e": {"Ga1": 1.62, "H127": 0.04, "H128": -0.02, "sum over the atoms from the gas": 0.03}, "gap_eV": {"r²SCAN+rVV10": 3.27, "HSE06-D3(BJ)": 4.17}, "dipole_e_Å": 0.57}, {"state": "the surface after the step", "is": "a minimum", "lengths_Å": {"H127–Ga6": 1.55}, "stiff_vibrations_per_cm": [1990], "bonded_neighbours_Å": {"Ga6": "H127 1.55, N17 1.96, N16 1.99, N20 1.99", "H127": "Ga6 1.55"}, "bader_charges_e": {"Ga6": 1.49, "H127": -0.37}, "gap_eV": {"r²SCAN+rVV10": 3.24, "HSE06-D3(BJ)": 4.14}, "band_edges_from_the_vacuum_eV": {"r²SCAN+rVV10": {"highest_filled": -7.14, "lowest_empty": -3.9}, "HSE06-D3(BJ)": {"highest_filled": -7.67, "lowest_empty": -3.53}}, "dipole_e_Å": 0.63}, {"state": "the leaving gas", "is": "a molecule of HCl", "lengths_Å": {"H128–Cl126": 1.28}, "stiff_vibrations_per_cm": [2972], "bonded_neighbours_Å": {"Cl126": "H128 1.28", "H128": "Cl126 1.28"}, "bader_charges_e": {"Cl126": -0.29, "H128": 0.29}, "homo_lumo_gap_eV": {"r²SCAN+rVV10": 7.77, "HSE06-D3(BJ)": 8.29}}]}, "structures": {"about": "Positions in Å of the reacting groups and the atoms that hold them, with the vacuum along +z. The slab is periodic in its plane, so two bonded atoms may be printed a cell apart. The minima and saddles are r²SCAN+rVV10's.", "the surface before the step": "Ga6 3.65 3.18 16.42; N16 4.61 1.60 15.77; N17 1.82 3.18 15.77; N20 4.61 4.75 15.76; Cl126 3.67 3.18 18.59", "the surface after the step": "Ga6 3.64 3.18 16.52; N16 4.60 1.61 15.76; N17 1.83 3.18 15.76; N20 4.60 4.74 15.76; H127 3.68 3.18 18.07"}, "run_times": ["relaxations with the learned potential PET-MAD and D3(BJ) (126 atoms): 16 s on 8 vCPUs (AMD EPYC).", "search for the step's paths with the learned potential PET-MAD and D3(BJ), 2 runs (128 atoms): 6,694 to 9,997 s each on 16 vCPUs (AMD EPYC).", "search for the lowest product with the learned potential PET-MAD and D3(BJ) (128 atoms): 210 s on 16 vCPUs (AMD EPYC).", "r²SCAN+rVV10 relaxation in our DFT code, with the learned potential PET-MAD choosing the steps, 3 runs (126 to 128 atoms): 83 to 219 s each on 16 vCPUs (AMD EPYC, Intel Xeon).", "r²SCAN+rVV10 single point in our DFT code, with a search for lower electronic states, 3 runs (126 to 128 atoms): 142 to 357 s each on 16 vCPUs (AMD EPYC, Intel Xeon).", "r²SCAN+rVV10 relaxation of a molecule in our DFT code, with the learned potential PET-MAD choosing the steps, 2 runs (2 atoms): 21 to 30 s each on 8 vCPUs (AMD EPYC, Intel Xeon).", "r²SCAN+rVV10 single point of a molecule in our DFT code, with a search for lower electronic states, 2 runs (2 atoms): 28 to 32 s each on 8 vCPUs (AMD EPYC, Intel Xeon).", "rev-vdW-DF2 single point of a molecule in our DFT code, with a search for lower electronic states, 2 runs (2 atoms): 13 to 18 s each on 8 vCPUs (Intel Xeon).", "RPBE single point of a molecule in our DFT code, with a search for lower electronic states, 2 runs (2 atoms): 9 s each on 8 vCPUs (Intel Xeon).", "HSE06-D3(BJ) single point of a molecule in our DFT code, with a search for lower electronic states, 2 runs (2 atoms): 13 to 18 s each on 8 vCPUs (AMD EPYC, Intel Xeon).", "ωB97M-V single point of a molecule in our DFT code, with a search for lower electronic states, 2 runs (2 atoms): 52 to 53 s each on 8 vCPUs (AMD EPYC, Intel Xeon).", "rev-vdW-DF2 single point in our DFT code, with a search for lower electronic states, 3 runs (126 to 128 atoms): 91 to 237 s each on 16 vCPUs (AMD EPYC, Intel Xeon).", "RPBE single point in our DFT code, with a search for lower electronic states, 3 runs (126 to 128 atoms): 73 to 209 s each on 16 vCPUs (AMD EPYC, AMD EPYC 9755, Intel Xeon).", "HSE06-D3(BJ) single point in our DFT code, with a search for lower electronic states, 2 runs (126 atoms): 1,041 to 2,671 s each on 16 vCPUs (Intel Xeon).", "ωB97M-V single point in our DFT code, with a search for lower electronic states, 2 runs (126 atoms): 3,050 to 6,039 s each on 16 vCPUs (AMD EPYC, AMD EPYC 9755).", "r²SCAN+rVV10 force constants by finite differences in our DFT code, 3 runs (126 to 128 atoms): 654 to 712 s each on 16 vCPUs (AMD EPYC, Intel Xeon).", "r²SCAN+rVV10 force constants by finite differences in our DFT code, 2 runs (2 atoms): 34 to 47 s each on 8 vCPUs (AMD EPYC, Intel Xeon).", "r²SCAN+rVV10 search for saddles and their ends in our DFT code, with the learned potential PET-MAD choosing the steps (128 atoms): 1,974 s on 16 vCPUs (AMD EPYC).", "HSE06-D3(BJ) single point in our DFT code, with a search for lower electronic states (128 atoms): 31 s on one H100.", "ωB97M-V single point in our DFT code, with a search for lower electronic states (128 atoms): 66 s on one H100."]}